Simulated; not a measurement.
{"formula": "CoRuO4", "space_group": "P2_1/c", "property": "refractive index and optical absorption", "method": {"name": "r²SCAN+U by independent particles, moved to HSE06's gap, without excitons, local fields, phonons or spin–orbit coupling", "program": "dft", "known_error": "We have no test on magnets, and in our tests on 54 other crystals with direct gaps over 1.2 eV, it missed the refractive index measured below the gap by 3% on average."}, "notes": ["The onsets share the error of HSE06's gap. In our tests on 44 magnetic insulators of 3d metals, HSE06 missed the measured gap, mostly an edge of absorption, by 0.7 eV on average, and was usually too wide.", "The remaining notes are on the crystal's structure and ground state.", "r²SCAN+U can choose the wrong magnetic order, or give one to a crystal that really has none."], "caution": "Some of these results are doubtful; see the notes after them.", "structure": {"cell": {"a": 5.414, "b": 4.484, "c": 5.472, "beta": 112.1}, "sites": [["Co", "2a", 0, 0, 0], ["Ru", "2d", 0.5, 0, 0.5], ["O", "4e", 0.1641, 0.202, 0.3649], ["O", "4e", 0.3489, 0.71, 0.6665]], "relaxed_in": "r²SCAN+U (U = 2.3 eV on Co)", "starting_structure": "a calculated one from the Alexandria database"}, "values": {"refractive_index_at_long_wavelengths": 3.52, "electronic_permittivity": 12.4, "refractive_index_at_589_nm": 4.43, "refractive_index_at_589_nm_by_polarisation": {"at 8° from c": 4.26, "along b": 4.52, "nearly perpendicular to the bc plane": 4.78}, "birefringence_at_long_wavelengths": 0.059, "birefringence_at_589_nm": 0.514, "abbe_number": null, "onset_of_direct_absorption_at_1_per_μm_eV": 1.7, "onset_above_band_gap_eV": 0.09, "onset_of_direct_absorption_at_10_per_μm_eV": 1.78, "direct_absorption_at_589_nm_per_μm": 40, "efficiency_of_an_ideal_solar_cell_0.5_μm_thick_by_direct_absorption_percent": 27.2}, "ground_state": {"method": "r²SCAN+U", "program": "dft", "energy_above_hull_meV_per_atom": 38, "magnetic_order": "antiferromagnetic", "kind_of_order_is_decided_in_this_method": false}, "notes_on_the_results": {"notes": ["Every transition is moved up by 1.18 eV, which makes the least direct gap 1.68 eV, as in HSE06. The band gap in HSE06 is 1.61 eV, and without phonons nothing is absorbed between the two.", "The transition across r²SCAN+U's least direct gap is forbidden or nearly so: its Kane energy 2|p|²/m is under 0.01 eV. No transition at that point up to 3.0 eV higher has a mean Kane energy of 1 eV. But absorption is strong just above that gap, so the transition across the least direct gap doesn't describe the edge.", "The polarisations' onsets lie close together: their spread, from where one reaches 1 per μm to where all do, is 0.01 eV.", "Up to 9 eV, the mean ε₂, smoothed by 0.1 eV, has peaks of 17 at 2.1 eV and 5.8 at 6.4 eV.", "Light of 589 nm lies above the direct gap, so the index there is the real part of a complex one, which we haven't tested and which can change fast with the wavelength. The mean index doesn't rise from 656 nm to 486, where it is 5.07 and 3.60, so it has no Abbe number.", "Sunlight (AM1.5G) offers 25.1 mA/cm² above the band gap of 1.61 eV, of which a film 500 nm thick on a mirror, with no reflection at its front, absorbs 22.5 by direct transitions. With only the radiative loss of a perfect absorber with that gap, a film's efficiency would be 27.2%. That is as uncertain as the absorption near the edge.", "The shift exceeds the gap that it corrects, so the strength of the absorption near the edge is uncertain. Where that absorption is strong, the index is uncertain too, even at long wavelengths. In a magnet one shift for all transitions is crude, and those within an ion's own shell, which colour many such crystals, are missing. Its magnetic order, with its orbitals, has less symmetry than the given structure, and so adds to any difference between polarisations. Domains, or warmth, would average that part out.", "HSE06 can hold up moments and open a false gap in a compound of a 4d or 5d metal that is really a metal, as many ruthenates and molybdates are.", "The remaining notes are on the crystal's structure and ground state.", "Another structure of this formula, one from our own calculations in space group Cmmm, lies 8 meV per atom below the crystal.", "In its magnetic order, a distortion shifts atoms by up to 0.04 Å, which is averaged out in the structure that is given.", "The crystal has moments on Ru, which has no U, and in our tests on such compounds the gap in r²SCAN+U was typically a third of HSE06's.", "The ground state leaves out spin–orbit coupling, which is strong on Ru, and can change or remove the moments, and with them the order and any gap."]}, "run_times": {"this_property": ["HSE06 single point with band energies, 2 runs (24 atoms, 32 k-points, bands at 11 k-points, spin-polarised): 90 s to 2.7 min each on 16 vCPUs (AMD EPYC).", "PBEsol+U single point, 2 runs (24 atoms, 12 k-points, spin-polarised): 11 to 16 s each on 4 vCPUs (AMD EPYC).", "PBEsol+U search for the lowest filling of the orbitals (24 atoms, 12 k-points, spin-polarised, light settings): 75 s on 4 vCPUs (AMD EPYC).", "r²SCAN+U single point with independent-particle optics (24 atoms, 168 k-points, 84-point k-mesh for the optics, 214 bands, k·p interpolation between the k-points, spin-polarised): 2.2 min on 16 vCPUs (AMD EPYC).", "r²SCAN+U single point with independent-particle optics (24 atoms, 168 k-points, 1 k-point for the optics, 70 empty bands, spin-polarised): 3.2 min on 16 vCPUs (AMD EPYC).", "Together these used 2.7 vCPU-hours."]}}